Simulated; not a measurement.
{"formula": "Sr3SeO6", "space_group": "R-3", "property": "band gap", "method": {"name": "HSE06, without phonons or spin–orbit coupling, but for the values that name the coupling", "program": "dft", "known_error": "In our tests on crystals other than halides to which it gave 4 to 6 eV, HSE06 missed 14 measured band gaps by 0.4 eV on average, nearly always too narrow, and 28 edges of absorption by as much, either way."}, "notes": ["Coordinates of k are in the reciprocal axes of the conventional cell.", "The remaining notes are on the crystal's structure and ground state.", "The crystal lies 30 meV per atom above another structure of this formula, one built by analogy with a form of Sr₃WO₆, in space group Cc."], "values": {"band_gap_eV": 4.76, "gap_type": "indirect", "valence_top_at": "zone-boundary point k = (0.5, 0, 0.5)", "conduction_bottom_at": "Γ", "least_direct_gap_eV": 4.95, "least_direct_gap_at": "zone-boundary point k = (0, 0.5, 1)", "band_gap_with_spin_orbit_eV": 4.76}, "structure": {"cell": {"a": 5.89, "c": 13.82}, "sites": [["Sr", "3a", 0, 0, 0], ["Sr", "6c", 0, 0, 0.2571], ["Se", "3b", 0, 0, 0.5], ["O", "18f", 0.0551, 0.4578, 0.2422]], "relaxed_in": "r²SCAN", "starting_structure": "a calculated one, made by putting other elements into a structure from the Materials Project or the Crystallography Open Database and relaxing it with the learned potential PET-OMat"}, "ground_state": {"method": "r²SCAN", "program": "dft", "energy_above_hull_meV_per_atom": 30, "band_gap_eV": 3.57, "magnetic_order": "none"}, "notes_on_the_results": {"notes": ["Spin–orbit coupling doesn't change the gap in r²SCAN on this structure, and so is taken not to change HSE06's."]}, "run_times": {"this_property": ["HSE06 single point with band energies (10 atoms, 50 k-points, bands at 3 k-points): 14 s on 16 vCPUs (AMD EPYC).", "r²SCAN+SOC single point with band energies (10 atoms, 4×4×4 k-mesh, with a search for the band edges over many further k-points): 7 s on 16 vCPUs (AMD EPYC).", "Together these used 5.6 vCPU-minutes.", "Of these, the runs added for a study of the band edges with spin–orbit coupling (methods run: r²SCAN+SOC) used 1.9 vCPU-minutes.", "A calculation may also rest on runs that weren't added for it."]}}